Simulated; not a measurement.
{"formula": "Sr12Bi4PN3", "space_group": "Im-3m", "property": "Bader charges", "method": {"name": "r²SCAN+rVV10, with Bader's analysis of the density", "program": "our DFT code", "known_error": "In our tests on over 100 crystals, our DFT code's and VASP's mean charges of an element differed by 0.01 e in the median, and by about 0.3 e at most, in perchlorates, where our DFT code's match a calculation with all the electrons."}, "notes": ["A Bader charge is not an oxidation state: in a salt it's usually smaller, and in an alloy it also counts how the atoms share the space.", "Our own script averages the atoms' charges, and gives any maximum of the density on a bond between two like atoms of a non-metal or metalloid to those atoms.", "The values leave out spin–orbit coupling.", "The remaining notes are on the crystal's structure and ground state.", "The ground state's two gaps alone don't show whether spin–orbit coupling has inverted the bands.", "Without spin–orbit coupling, the gap in r²SCAN+rVV10 of a compound of Pb, Bi or Po can be far wider than the real one, as it is in PbTe and Bi₂Te₃.", "With spin–orbit coupling a gap in r²SCAN+rVV10 is usually too narrow, unless the bands are inverted, so it needn't be nearer the real one than the gap without."], "values": {"mean_charges_e": {"Sr": 1.36, "Bi": -2.04, "P": -2.06, "N": -2.05}, "mean_basin_volumes_Å3": {"Sr": 21.2, "Bi": 62.7, "P": 35.0, "N": 21.8}}, "structure": {"cell": {"a": 10.656}, "sites": [["Sr", "12d", 0.25, 0, 0.5], ["Sr", "12e", 0.2653, 0, 0], ["Bi", "8c", 0.25, 0.25, 0.25], ["P", "2a", 0, 0, 0], ["N", "6b", 0, 0.5, 0.5]], "relaxed_in": "r²SCAN+rVV10", "starting_structure": "a calculated one from the Alexandria database"}, "ground_state": {"method": "r²SCAN+rVV10", "program": "our DFT code", "energy_above_hull_meV_per_atom": 39, "magnetic_order": "none"}, "run_times": {"this_property": ["Our DFT code, r²SCAN+rVV10 single point with Bader charges (20 atoms, 4×4×4 k-mesh): 28 s on 4 vCPUs (AMD EPYC)."]}}